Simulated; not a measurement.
{"formula": "LaRh6Si4", "space_group": "P-6m2", "property": "phonon-limited electrical resistivity", "method": {"name": "Harmonic phonons and their coupling to the electrons by linear response in r²SCAN, without spin–orbit coupling, and then the Boltzmann equation, whose result our own script scales to the converged plasma energy", "program": "dft", "known_error": "In our tests it gave 0.35 to 1.6 times the measured resistivities of 37 compounds, and typically 0.85 times."}, "notes": ["The mesh of phonons stands for a supercell 11 Å wide. The electrons' smearing of 0.4 eV, with which the phonons were calculated, can hide a weak charge-density wave. For the sums over the Fermi surface, the phonons and their coupling were interpolated onto a much denser mesh.", "The resistivity that is given without an axis is the inverse of the conductivity's mean over directions, the mean free path is a mean too, and the plasma energy a root mean square.", "In our tests on 20 superconductors, λ in r²SCAN was typically 1.5 times the value inferred from experiment."], "caution": "Some of these results are doubtful; see the notes after them.", "values": {"resistivity_300K_microohm_cm": 22, "resistivity_by_axis_300K_microohm_cm": {"a": 23, "c": 19}, "resistivity_rise_300K_percent_per_K": 0.38, "resistivity_77K_microohm_cm": 2.7, "resistivity_of_8nm_wire_along_best_of_three_axes_300K_microohm_cm": 37, "current_weighted_mean_free_path_300K_nm": 10, "drude_lifetime_300K_fs": 19, "electronic_thermal_conductivity_by_wiedemann_franz_300K_W_per_m_K": 34, "plasma_energy_eV": 3.4, "plasma_energy_by_axis_eV": {"a": 3.2, "c": 3.8}, "root_mean_square_fermi_speed_1e6_m_per_s": 0.46, "states_of_both_spins_at_fermi_level_per_eV_per_atom": 0.31, "electron_phonon_coupling_lambda": 0.22, "transport_electron_phonon_coupling": 0.23, "phonon_energy_below_which_half_of_the_transport_coupling_lies_meV": 21, "phonon_energy_below_which_half_of_the_resistivity_at_77K_lies_meV": 17}, "structure": {"cell": {"a": 7.009, "c": 3.815}, "sites": [["La", "1a", 0, 0, 0], ["Rh", "3j", 0.5326, 0.4674, 0], ["Rh", "3k", 0.2008, 0.7992, 0.5], ["Si", "1c", "1/3", "2/3", 0], ["Si", "3k", 0.796, 0.204, 0.5]], "relaxed_in": "r²SCAN", "starting_structure": "a calculated one from the Open Quantum Materials Database"}, "ground_state": {"method": "r²SCAN", "program": "dft", "energy_above_hull_meV_per_atom": 0, "magnetic_order": "none"}, "notes_on_the_results": {"notes": ["In μΩ cm, the resistivity is 1207 times the transport coupling, λ_tr, over the square of the plasma energy in eV, times 0.93 for how fully 300 K excites the phonons, and times 1.01 for the rest: the current favours the states that scatter least, and the bands change within kT of the Fermi level. The rise with temperature and the value at 77 K are by Ziman's formula, which at 77 K lay 10 to 80% above the full Boltzmann equation in our tests.", "The wire is a square one along c, the best of three directions at right angles, whose walls scatter every electron diffusely. Wires in other directions may differ: in our two tests on cubic metals, they gave up to 7% more in NiAl, and about twice as much in ReO₃.", "The mean free path isn't scaled to the converged plasma energy, and its convergence with the mesh for the Fermi surface wasn't checked. With an eighth of the points on the mesh for the Fermi surface, the resistivity comes out within 1%, and the wire's differs by under 1%. The full mesh's density of states is within 3% of the converged one. The phonons' own mesh wasn't refined. At q = (0, 0, 0.5) and q = (0.5, 0, 0.5) in the reciprocal axes of the cell that is given, where a distortion would double the primitive cell, the phonons are merely interpolated, so an instability there could be missed."]}, "run_times": {"this_property": ["r²SCAN single point, 2 runs (11 atoms): 8 s (96 k-points) and 37 s (637 k-points) on 4 vCPUs (Intel Xeon).", "r²SCAN relaxation (11 atoms, 270 k-points, 3 steps): 18 s on 4 vCPUs (Intel Xeon 6975P-C).", "r²SCAN DFPT electron–phonon coupling with its ground state, Boltzmann resistivity and Eliashberg equations (11 atoms, 324 k-points, 12-point q-mesh, 6,144-point fine k- and q-mesh): 18 min on 60 vCPUs (Intel Xeon).", "Together these used 18 vCPU-hours."]}}